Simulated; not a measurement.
{"formula": "Ru2HfSn", "space_group": "Fm-3m", "property": "relaxed structure and ground state", "method": {"name": "BEEF-vdW", "program": "VASP 6.6.1", "in_general": "The crystal is relaxed with density functional theory in VASP, a plane-wave PAW code, using BEEF-vdW, a nonlocal van der Waals functional that was trained on molecules, solids and surfaces, with spin. DFT starts from a learned potential's guess (PET-MAD or PET-OMat) where that lies near the starting structure, and from the starting structure too where the guess goes far. A few collinear magnetic orders are tried wherever a moment survives, and the relaxation keeps the starting symmetry unless such an order lowers it. All this is at 0 K, for perfectly ordered crystals, without zero-point energy, spin–orbit coupling or a Hubbard U. VASP gives the energies, forces and stresses, and our own optimiser moves the atoms and the cell, with the stress corrected for the finite cutoff."}, "structure": {"cell": {"a": 6.459}, "sites": [["Ru", "8c", 0.25, 0.25, 0.25], ["Hf", "4a", 0, 0, 0], ["Sn", "4b", 0.5, 0.5, 0.5]], "relaxed_in": "BEEF-vdW", "starting_structure": "a calculated one from the Materials Project", "before_relaxation": {"space_group": "Fm-3m", "cell": {"a": 6.402}, "sites": [["Ru", "8c", 0.25, 0.25, 0.25], ["Hf", "4a", 0, 0, 0], ["Sn", "4b", 0.5, 0.5, 0.5]]}}, "values": {"volume_Å3_per_atom": 16.84, "density_g_per_cm3": 12.31, "formation_energy_eV_per_atom": -0.618, "band_gap_eV": 0.0, "magnetic_order": "none"}, "notes_on_the_results": {"notes": ["Relaxed Ru₂HfSn: space group Fm-3m, 4 atoms in the primitive cell, 16.84 Å³ per atom, 12.31 g/cm³", "Neighbours: Ru has 4 Hf at 2.80 Å, 4 Sn at 2.80 Å and 6 Ru at 3.23 Å. Hf has 8 Ru at 2.80 Å and 6 Sn at 3.23 Å. Sn has 8 Ru at 2.80 Å and 6 Hf at 3.23 Å.", "Formation energy: −0.618 eV per atom, from hcp Ru (space group P6_3/mmc), hcp Hf (space group P6_3/mmc) and grey Sn (space group Fd-3m).", "Magnetism: no moments. No lower state came from starting with parallel spins.", "Band gap (BEEF-vdW): none, as the valence and conduction bands overlap, by at least 0.25 eV. The density of states at the Fermi level, averaged over about 0.1 eV, is 0.06 per eV per atom."]}, "run_times": {"this_calculation": ["The learned potential PET-MAD, first guess at the structure, which DFT may not use (4 atoms): 13 s on 4 vCPUs (AMD EPYC).", "VASP, BEEF-vdW single point, 3 runs (4 atoms, light settings): from 23 s (4×4×4 k-mesh, spin-polarised) to 26 s (7×7×7 k-mesh) on 16 vCPUs, summing to 75 s.", "The learned potential PET-OMat, finite-difference Hessian to precondition DFT's relaxation, 2 runs (4 atoms): 11 s each on 4 vCPUs (AMD EPYC).", "VASP, BEEF-vdW relaxation, 2 runs (4 atoms, 3 steps): 50 s (7×7×7 k-mesh) and 2.3 min (12×12×12 k-mesh) on 16 vCPUs.", "VASP, BEEF-vdW single point with band energies (4 atoms, 9×9×9 k-mesh, bands at 259 k-points): 71 s on 16 vCPUs (Intel Xeon).", "Together these used 92 vCPU-minutes."]}}